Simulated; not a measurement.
{"formula": "NbPd12In3", "space_group": "P4/mmm", "property": "plasma frequency and Fermi velocity", "method": {"name": "r²SCAN", "program": "The DFT code and BoltzTraP2 26.3.1", "known_error": "In our tests on 28 metals, its plasma frequencies missed the measured ones by 13% in the median and were mostly too high, most of all in the magnets Fe and FeSn, at 1.7 and 2.6 times the measured."}, "notes": ["BoltzTraP2 interpolated the bands from 1356 irreducible k-points. The sums over the Fermi surface are at 300 K, without spin–orbit coupling. The plasma frequency is Drude's, unscreened. All electrons are taken to have one mean free path λ, which isn't calculated. Correlations that make electrons heavier are left out."], "structure": {"cell": {"a": 3.97, "c": 16.04}, "sites": [["Nb", "1a", 0, 0, 0], ["Pd", "1c", 0.5, 0.5, 0], ["Pd", "1d", 0.5, 0.5, 0.5], ["Pd", "2h", 0.5, 0.5, 0.2451], ["Pd", "4i", 0, 0.5, 0.118], ["Pd", "4i", 0, 0.5, 0.3735], ["In", "1b", 0, 0, 0.5], ["In", "2g", 0, 0, 0.2507]], "relaxed_in": "r²SCAN", "starting_structure": "a calculated one from the Alexandria database"}, "values": {"plasma_frequency_eV": 3.33, "rms_fermi_velocity_1e5_m_per_s": 4.48, "resistivity_times_mean_free_path_1e-16_ohm_m2": 22.5, "lowest_plasma_frequency_eV": 2.02, "highest_plasma_frequency_eV": 3.82, "resistivity_times_mean_free_path_along_best_axis_1e-16_ohm_m2": 17.7, "resistivity_times_mean_free_path_along_worst_axis_1e-16_ohm_m2": 49.0}, "ground_state": {"method": "r²SCAN", "program": "dft", "energy_above_hull_meV_per_atom": 7, "magnetic_order": "none"}, "notes_on_the_results": {"notes": ["The plasma frequency is 3.82 eV in the ab plane and 2.02 along c, with a root mean square of 3.33. On their own k-mesh, these sums have 0.33 states per eV and atom at the Fermi level.", "The resistivity times λ is 17.7 × 10⁻¹⁶ Ω m² in the ab plane and 49.0 along c, with a harmonic mean of 22.5."]}, "run_times": {"this_property": ["r²SCAN single point with band energies, 11 runs (16 atoms, 196 k-points): from 17 s (bands at 44 k-points) to 68 s (bands at 320 k-points) on 16 vCPUs, summing to 7.4 min.", "BoltzTraP2, band interpolation and Boltzmann transport, 5 runs (16 atoms, 11 bands): from 3 s (44 irreducible k-points) to 23 s (1,356 irreducible k-points) on 4 vCPUs (AMD EPYC), summing to 44 s.", "Together these used 2.0 vCPU-hours."]}}